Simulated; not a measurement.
{"formula": "SrCaMgSbAs", "space_group": "Cmc2_1", "property": "Pockels effect", "method": {"name": "r²SCAN perturbation theory for χ⁽²⁾, the Raman tensors and the Born charges, and r²SCAN+rVV10 finite displacements for the vibrations at Γ, in a clamped cell at 0 K and at low optical frequency", "program": "The DFT code, with our own scripts for combining those by Veithen, Gonze and Ghosez's formula", "known_error": "In our tests on three crystals whose gaps in r²SCAN are under 1.5 eV, CdSe's r was 0.9 times the measured one, GaAs's 1.4 times, and CuCl's had the wrong sign."}, "notes": ["r is in Voigt's notation, with x, y and z along a, b and c. Symmetry gives the entries that aren't listed, and all change sign in the inverted crystal.", "Each largest value is over all polarisations of the light and directions of the field. The field's sense, which isn't given, is the one that makes r positive, and its parts' signs follow that.", "A field E changes the refractive index n by −n³rE/2.", "The values leave out spin–orbit coupling.", "The remaining notes are on the crystal's structure and ground state.", "Without spin–orbit coupling, a narrow gap in r²SCAN+rVV10 of a compound of Sb, Te, Hg or Tl can be too wide as well as too narrow."], "structure": {"cell": {"a": 4.539, "b": 17.746, "c": 7.073}, "sites": [["Sr", "4a", 0, 0.1913, 0], ["Ca", "4a", 0, 0.0207, 0.2808], ["Mg", "4a", 0, 0.4074, 0.1216], ["Sb", "4a", 0, 0.1713, 0.5107], ["As", "4a", 0, 0.4444, 0.4954]], "relaxed_in": "r²SCAN+rVV10", "starting_structure": "a calculated one from the Open Quantum Materials Database"}, "values": {"largest_r_pm_per_V": 2.06, "largest_n3r_pm_per_V": 48.6, "largest_n3r_over_the_permittivity_along_the_field_pm_per_V": 3.08, "of_the_largest_r": {"light_polarised": "at θ = 36° from z and φ = 0° from x", "field": "at θ = 45° from z and φ = 0° from x", "electrons_part_pm_per_V": 1.39, "ions_part_pm_per_V": 0.66, "clamped_permittivity_along_the_field": 15.8, "vibrations_that_give_most": [{"frequency_cm-1": 168, "part_pm_per_V": 0.71, "kinetic_energy": "68% on Ca and 14% on As"}, {"frequency_cm-1": 85, "part_pm_per_V": -0.46, "kinetic_energy": "68% on Sr and 17% on Sb"}, {"frequency_cm-1": 173, "part_pm_per_V": 0.28, "kinetic_energy": "66% on Ca and 29% on As"}]}, "r_pm_per_V": {"r33": 1.81, "r51": 1.54, "r23": -0.97, "r13": 0.76, "r42": -0.48}, "electrons_parts_pm_per_V": {"r33": 0.81, "r51": 1.13, "r23": -0.14, "r13": 1.08, "r42": -0.14}, "ions_parts_pm_per_V": {"r33": 0.99, "r51": 0.41, "r23": -0.83, "r13": -0.32, "r42": -0.34}, "refractive_indices_for_light_polarised": {"along a": 2.907, "along b": 2.898, "along c": 2.85}}, "ground_state": {"method": "r²SCAN+rVV10", "program": "dft", "energy_above_hull_meV_per_atom": 0, "magnetic_order": "none"}, "notes_on_the_results": {"notes": ["The electrons' response keeps r²SCAN's own gap, which is about 1.0 eV on its k-mesh, though a mesh can miss the band edges. The cell is clamped, as above its acoustic resonances, so the part that a piezoelectric strain adds is left out.", "The product n³r is largest for about the same light and field as r.", "The ratio of n³r to the clamped permittivity along the field is largest for about the same light and field as r."]}, "run_times": {"this_property": ["r²SCAN DFPT Raman tensors and χ⁽²⁾ with their ground state (10 atoms, 36 k-points, 288-point k-mesh for the density and further k-points of its own for the field's response): 9.2 min on 16 vCPUs (AMD EPYC).", "r²SCAN+rVV10 finite-difference Γ-point phonons with their ground state (10 atoms, 120 k-points): 89 s on 16 vCPUs (AMD EPYC).", "r²SCAN DFPT permittivity and Born charges with their ground state (10 atoms, 120 k-points, 360-point k-mesh for the density and further k-points of its own for the field's response): 71 s on 16 vCPUs (AMD EPYC).", "Together these used 3.2 vCPU-hours."]}}